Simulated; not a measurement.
{"formula": "Ca2MnWO6", "space_group": "P2_1/c", "property": "refractive index and optical absorption", "method": {"name": "r²SCAN+U by independent particles, moved to HSE06's gap, without excitons, local fields, phonons or spin–orbit coupling", "program": "dft", "known_error": "We have no test on magnets, and in our tests on 54 other crystals with direct gaps over 1.2 eV, it missed the refractive index measured below the gap by 3% on average."}, "notes": ["In a magnet one shift for all transitions is crude, and those within an ion's own shell, which colour many such crystals, are missing. If p, d or f levels of W form a band edge, spin–orbit coupling mixes them, which can brighten a weak or forbidden transition, though not one that parity forbids, and can shrink the spread between polarisations.", "Spin–orbit coupling, which is left out, narrows the band gap by an estimated 0.09 eV, and may move the onsets by as much.", "The onsets share the error of HSE06's gap. In our tests on 44 magnetic insulators of 3d metals, HSE06 missed the measured gap, mostly an edge of absorption, by 0.7 eV on average, and was usually too wide.", "The remaining notes are on the crystal's structure and ground state.", "In our tests on oxides of divalent Mn or Ni, the gap in r²SCAN with a U was mostly too narrow, by up to 1.8 eV.", "r²SCAN+U can choose the wrong magnetic order, or give one to a crystal that really has none."], "caution": "The crystal's structure or ground state is in some doubt; see the notes after the results.", "values": {"refractive_index_at_long_wavelengths": 2.14, "electronic_permittivity": 4.6, "refractive_index_at_589_nm": 2.24, "refractive_index_at_589_nm_by_polarisation": {"at 25° from c": 2.22, "at 59° from a": 2.24, "along b": 2.26}, "birefringence_at_long_wavelengths": 0.026, "birefringence_at_589_nm": 0.032, "abbe_number": 14, "onset_of_direct_absorption_at_1_per_μm_eV": 3.16, "onset_above_band_gap_eV": 0.09, "onset_of_direct_absorption_at_10_per_μm_eV": 3.39, "direct_absorption_at_589_nm_per_μm": 0, "efficiency_of_an_ideal_solar_cell_0.5_μm_thick_by_direct_absorption_percent": 3.1}, "structure": {"cell": {"a": 5.446, "b": 5.668, "c": 9.487, "beta": 124.69}, "sites": [["Ca", "4e", 0.2319, 0.0572, 0.7468], ["Mn", "2a", 0, 0, 0], ["W", "2d", 0.5, 0, 0.5], ["O", "4e", 0.1656, 0.1862, 0.4521], ["O", "4e", 0.2611, 0.7186, 0.4415], ["O", "4e", 0.3673, 0.0386, 0.2651]], "relaxed_in": "r²SCAN+U (U = 1.7 eV on Mn and 3 eV on W)", "starting_structure": "a calculated one from the Materials Project"}, "ground_state": {"method": "r²SCAN+U", "program": "dft", "energy_above_hull_meV_per_atom": 0, "magnetic_order": "antiferromagnetic"}, "notes_on_the_results": {"notes": ["Every transition is moved up by 0.80 eV, which makes the least direct gap 3.07 eV, as in HSE06. That is also its band gap.", "The transition across r²SCAN+U's least direct gap is forbidden or nearly so: its Kane energy 2|p|²/m is under 0.01 eV. The first transition at that point whose mean Kane energy is 1 eV or more lies 2.15 eV higher.", "Some polarisation reaches 1 per μm at 3.13 eV, and at 3.28 eV all of them do, a spread of 0.15 eV. The first polarisation lies at 8° from c and the last at 16° from a, 80° apart.", "Up to 10 eV, the mean ε₂, smoothed, has peaks of 3.4 at 3.6 eV and 7.3 at 5.9 eV.", "Sunlight (AM1.5G) offers 1.5 mA/cm² above the band gap of 3.07 eV, of which a film 500 nm thick on a mirror, with no reflection at its front, absorbs 1.2. With only the radiative loss of a perfect absorber with that gap, a film's efficiency would be 3.1%.", "The remaining notes are on the crystal's structure and ground state.", "Learned potentials relaxed some other structures of this formula and put them higher, and DFT didn't calculate them, so one may still be lower."]}, "run_times": {"this_property": ["HSE06 single point with band energies (40 atoms, 18 k-points, bands at 6 k-points, spin-polarised): 2.1 min on 32 vCPUs (AMD EPYC).", "r²SCAN+U single point with independent-particle optics, 2 runs (40 atoms, 80 k-points, spin-polarised): 61 s (1 k-point for the optics, 135 empty bands) and 53 min (189 empty bands) on 16 vCPUs (AMD EPYC).", "Together these used 15 vCPU-hours."]}}